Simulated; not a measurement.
{"formula": "PbPtH2F8", "space_group": "C2/m", "property": "band gap", "method": {"name": "HSE06, without phonons or spin–orbit coupling, but for the values that name the coupling", "program": "dft", "known_error": "We have no test on such crystals, and in our tests on nine compounds of Pd, Pt or Ir without moments, none an oxide, fluoride or chloride, HSE06 missed the measured gap by 0.3 eV on average, either way."}, "notes": ["If this gap lies between the filled and the empty d levels of Pt, excitations within that shell can absorb light far below it.", "The change that spin–orbit coupling makes to the gap is from HSE06 made self-consistent with it.", "In our tests on five halides of Tl or Pb, HSE06's gap with the coupling was 0.4 to 1.0 eV narrower than the measured one.", "Coordinates of k are in the reciprocal axes of the conventional cell."], "structure": {"cell": {"a": 8.287, "b": 5.271, "c": 7.111, "beta": 101.71}, "sites": [["Pb", "2a", 0, 0, 0], ["Pt", "2c", 0, 0, 0.5], ["H", "4i", 0.2899, 0, 0.7688], ["F", "4i", 0.2389, 0, 0.5684], ["F", "4i", 0.3098, 0, 0.9128], ["F", "8j", -0.0098, 0.2443, 0.2935]], "relaxed_in": "r²SCAN+rVV10", "starting_structure": "a calculated one from the Alexandria database"}, "values": {"band_gap_eV": 4.07, "gap_type": "indirect", "valence_top_at": "zone-boundary point k = (0.5, 0.5, 0)", "conduction_bottom_at": "zone-boundary point k = (0.5, 0.5, −0.5)", "least_direct_gap_eV": 4.5, "least_direct_gap_at": "zone-boundary point k = (0.5, 0.5, 0)", "band_gap_with_spin_orbit_eV": 3.97, "least_direct_gap_with_spin_orbit_eV": 4.41}, "ground_state": {"method": "r²SCAN+rVV10", "program": "dft", "energy_above_hull_meV_per_atom": 77, "band_gap_eV": 2.59, "band_gap_with_spin_orbit_eV": 2.47, "magnetic_order": "none"}, "run_times": {"this_property": ["HSE06 single point with band energies, 2 runs (12 atoms): 11 s (30 k-points, bands at 3 k-points) and 29 s (75 k-points, bands at 6 k-points) on 16 vCPUs (Intel Xeon).", "HSE06+SOC single point with band energies (12 atoms, 30 k-points, bands at 3 k-points): 89 s on 16 vCPUs (Intel Xeon).", "Together these used 34 vCPU-minutes."]}}